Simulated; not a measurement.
{"formula": "Lu4Zr3O12", "space_group": "P-1", "property": "Bader charges", "method": {"name": "r²SCAN, with Bader's analysis of the density", "program": "our DFT code", "known_error": "In our tests on over 100 crystals, our DFT code's and VASP's mean charges of an element differed by 0.01 e in the median, and by about 0.3 e at most, in perchlorates, where our DFT code's match a calculation with all the electrons."}, "notes": ["A Bader charge is not an oxidation state: in a salt it's usually smaller, and in an alloy it also counts how the atoms share the space.", "Our own script averages the atoms' charges, and gives any maximum of the density on a bond between two like atoms of a non-metal or metalloid to those atoms.", "The remaining notes are on the crystal's structure and ground state.", "The gap in r²SCAN is typically 20 to 30% too narrow, by our tests."], "values": {"mean_charges_e": {"Lu": 2.21, "Zr": 2.67, "O": -1.4}, "mean_basin_volumes_Å3": {"Lu": 11.7, "Zr": 10.3, "O": 13.7}}, "structure": {"cell": {"a": 6.267, "b": 6.287, "c": 6.432, "alpha": 99.78, "beta": 98.94, "gamma": 99.42}, "sites": [["Lu", "2i", 0.307, 0.1355, 0.6108], ["Lu", "2i", 0.3892, 0.6984, 0.865], ["Zr", "1a", 0, 0, 0], ["Zr", "2i", 0.1498, 0.6048, 0.3257], ["O", "2i", 0.0335, 0.6767, 0.8922], ["O", "2i", 0.0814, 0.9207, 0.3111], ["O", "2i", 0.1736, 0.4278, 0.5738], ["O", "2i", 0.3162, 0.0706, 0.9404], ["O", "2i", 0.4153, 0.5804, 0.1783], ["O", "2i", 0.416, 0.8132, 0.5683]], "relaxed_in": "r²SCAN", "starting_structure": "a calculated one from the Materials Project"}, "ground_state": {"method": "r²SCAN", "program": "our DFT code", "energy_above_hull_meV_per_atom": 0, "magnetic_order": "none"}, "run_times": {"this_property": ["Our DFT code, r²SCAN single point with Bader charges (19 atoms, 180 k-points): 22 s on 16 vCPUs (AMD EPYC)."]}}